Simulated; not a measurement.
{"formula": "SrNiIrAl5", "space_group": "Imm2", "property": "Mössbauer parameters", "of": {"nucleus": "193Ir"}, "method": {"name": "r²SCAN", "program": "dft", "known_error": "These runs use's own PAW data, which differ from the ground state's."}, "notes": ["Spin–orbit coupling is left out, which can move the gradients at and beside Ir. In our tests it moved some heavy elements' by next to nothing, and Bi's in Bi₂Se₃ by over half."], "structure": {"cell": {"a": 4.07, "b": 7.192, "c": 9.96}, "sites": [["Sr", "2a", 0, 0, 0], ["Ni", "2b", 0, 0.5, 0.2359], ["Ir", "2b", 0, 0.5, 0.7723], ["Al", "2b", 0, 0.5, 0.0101], ["Al", "4d", 0, 0.1843, 0.667], ["Al", "4d", 0, 0.1929, 0.3362]], "relaxed_in": "r²SCAN", "starting_structure": "a calculated one from the Open Quantum Materials Database"}, "values": {"sites": {"Ir": {"isomer_shift_mm_per_s": 1.23, "quadrupole_splitting_mm_per_s": -0.67, "Vzz_1e21_V_per_m2": -4.26, "asymmetry": 0.35, "Vzz_axis": "along b"}}}, "ground_state": {"method": "r²SCAN", "program": "dft", "energy_above_hull_meV_per_atom": 35, "magnetic_order": "none"}, "notes_on_the_results": {"notes": ["The parameters are for atoms at rest. Velocities are for the γ ray of 73 keV. The splitting has the sign of eQVzz, for the ground level's tabulated quadrupole moment Q of +751 mb (Stone, IAEA, INDC(NDS)-0833, 2021).", "By Löwdin's projections in the DFT code, Ir's d orbitals hold 8.26 electrons, and dxy + dx²−y² − (dxz + dyz)/2 − dz² is +0.05, with z along the axis of Vzz. These counts move charge from anions to cations, so they compare only between sites with like neighbours, and to about 0.03 electron. A positive imbalance makes Vzz more positive, but uneven p orbitals, which aren't counted, often outweigh it.", "The isomer shift is against Ir metal, from the density at the nucleus by a straight line that is fitted to the measured shifts of 7 sites. So few sites make the known error itself unsure, and five of them are complex ions, which we calculated in salts of our own choice."]}, "run_times": {"this_property": ["r²SCAN single point with electric field gradients (8 atoms, 2,880 k-points): 82 s on 4 vCPUs (Intel Xeon).", "r²SCAN single point with electric field gradients on a coarser k-mesh as a check (8 atoms, 1,536 k-points): 53 s on 4 vCPUs (Intel Xeon).", "r²SCAN single point (8 atoms, 576 k-points): 28 s on 4 vCPUs (AMD EPYC).", "Together these used 11 vCPU-minutes."]}}